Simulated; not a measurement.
{"formula": "K2CeCrSe4", "space_group": "P2/m", "property": "band gap", "method": {"name": "HSE06, without phonons or spin–orbit coupling", "program": "dft", "known_error": "In our tests on 44 magnetic insulators of 3d metals, HSE06 missed the measured gap, mostly an edge of absorption, by 0.7 eV on average, and was usually too wide."}, "notes": ["The least direct gap is taken within one spin.", "HSE06 can open a false gap in a magnetic chalcogenide, pnictide or intermetallic compound of V, Cr, Fe, Co or Ni that is really a metal, or make a real gap far too wide: in one of our tests three times the measured one.", "Coordinates of k are in the reciprocal axes of the conventional cell.", "The remaining notes are on the crystal's structure and ground state.", "r²SCAN leaves the 4f electron of trivalent Ce at the Fermi level, which can make an insulator a metal. A partly filled 4f shell has several states in r²SCAN, and a calculation can end in one that is up to 0.1 eV per atom above the lowest.", "Without a U, r²SCAN+rVV10 can turn an insulating sulfide or selenide with moments into a metal, as r²SCAN did GaV₄S₈ in our tests, though most such metals had no gap in HSE06 either.", "r²SCAN+rVV10 can give a metal moments that are too large, or that the real one lacks, and can choose the wrong order."], "caution": "The crystal's structure or ground state is in some doubt; see the notes after the results.", "values": {"band_gap_eV": 1.3, "gap_type": "indirect", "valence_top_at": "Γ", "conduction_bottom_at": "zone-boundary point k = (0.5, 0, −0.5)", "least_direct_gap_eV": 1.6, "least_direct_gap_at": "zone-boundary point k = (0.5, 0, −0.5)"}, "structure": {"cell": {"a": 7.034, "b": 4.107, "c": 7.916, "beta": 107.67}, "sites": [["K", "1a", 0, 0, 0], ["K", "1e", 0.5, 0.5, 0], ["Ce", "1f", 0, 0.5, 0.5], ["Cr", "1g", 0.5, 0, 0.5], ["Se", "2m", 0.262, 0, 0.707], ["Se", "2n", 0.2962, 0.5, 0.3096]], "relaxed_in": "r²SCAN+rVV10", "starting_structure": "a calculated one from the Alexandria database"}, "ground_state": {"method": "r²SCAN+rVV10", "program": "dft", "energy_above_hull_meV_per_atom": 95, "band_gap_eV": 0.0, "magnetic_order": "ferromagnetic", "kind_of_order_is_decided_in_this_method": false}, "notes_on_the_results": {"notes": ["Both edges belong to the majority spin.", "The structure was relaxed as a metal's, since r²SCAN+rVV10 leaves it no gap.", "The remaining notes are on the crystal's structure and ground state.", "The magnetic order is undecided, since the lowest states are too close to rank with confidence."]}, "run_times": {"this_property": ["HSE06 single point with band energies (8 atoms, 72 k-points, bands at 8 k-points, spin-polarised): 7.5 min on 16 vCPUs (AMD EPYC)."]}}